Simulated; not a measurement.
{"series": "the passivants of one O vacancy (at O210, a vacancy of O) in a stack of amorphous HfO₂ on amorphous InGa₃Zn₂O₈, by the passivant", "what_changes": "the passivant", "about": "These values are gathered from the members' own records, and the series may have further members that aren't given here. A pair of members is compared in the methods that have both. The methods disagree on it if two put it in opposite orders, each by more than any stated margin, and it's otherwise too close to tell if one is within that margin. Signs are counted likewise. A percentage is null where the mean size is within the margin. Agreement between methods doesn't show that they're right.", "quantities": [{"quantity": "the binding energy against the free atoms or radicals, in eV, with the Fermi level at mid-gap in amorphous InGa₃Zn₂O₈", "methods_and_checks": ["Plane-wave PAW DFT, with waves that fade out about a cutoff of 510 eV and end at 561, the one k-point (¼, ¼, ¼) and 0.01 eV of Gaussian smearing. The meta-GGA r²SCAN and the screened hybrid HSE06 each relaxed all the atoms, at a fixed lattice. The learned potential PET-MAD proposed the forms. Each defect is in its lowest held charge, and a group such as OH is whole unless a note says otherwise. A layer's band edges are calculated apart, in the same functional on a k-mesh, and lined up by the potential at its inner atoms. They are the bulk material's, and lack a thin layer's confinement, though a monolayer's are those of the lone sheet. A crystal's have r²SCAN's shift from spin–orbit coupling, which nothing else has, and a glass's lie in the tails of its bands. Against 10 measured activation energies of H₂'s reaction with dangling bonds and of the H's loss, with zero-point terms, HSE06 was 0.35 eV off on average (16% of their size). That missed our marks, but beat predicting no change between like cases. The others' mean misses were: HISS 0.36 eV (17%), r²SCAN 0.39 eV (18%). At the Si and Ge of a channel, its barriers counted from H₂ in the gas were on average 0.33 eV too low (21%), and its energies to free an H atom 0.48 eV too high (18%). Some of the measured barriers count from H₂ dissolved in the oxide, which could move that first error by 0.1 eV (6%) either way. Those are all in Si, SiGe, SiC or SiO₂, and no other material's, passivant's or step's energy was checked. r²SCAN's anharmonic X–H stretches were on average 2.6% from 12 measured ones, some of them on free surfaces. That failed our check, as it did no better between like cases than predicting no change. Against 10 measured levels of dangling bonds at Si and SiC under SiO₂, HSE06 was 0.58 eV off on average (28% of the gap). That failed our check, as it did no better between like cases than predicting no change. On Si its +1/0 levels were on average 0.31 eV too low (28%), and its 0/−1 levels 0.13 eV too high (12%). On SiC those of a C adatom over a second-layer C, which may not be the measured centre, were 2.01 eV too high (62%). Against 46 measured levels of main-group defects in bulk crystals, placed in the middle of such stacks' channels, HSE06 gave a value for 43, and was 0.13 eV off on average (7% of the gap). That missed our marks, but beat predicting no change between like cases. Against 24 measured levels of transition metals placed likewise, HSE06 was 0.18 eV off on average (13% of the gap). That passed our check. Against 9 measured levels in insulators, which are less surely assigned, HSE06 gave a value for 7, and was 0.54 eV off on average (8% of the insulator's calculated gap), mostly too low. That missed our marks, but beat predicting no change between like cases. Against 36 measured valence offsets at insulators, HSE06 was 0.73 eV off on average (36% of their size), mostly too low. That missed our marks, but beat predicting no change between like cases. HSE06's isotropic hyperfine couplings were a median of 22% from 9 measured ones. That missed our marks, but beat predicting no change between like cases."], "members": [{"member": "2 F", "note": "At mid-gap HSE06 has the charge +2 when bare, and 0 with the passivant. Bare: In HSE06 these atoms have left their sites in the clean stack, by up to 2.1 Å: in charge +2, Zn51 and Hf161. The energies and levels of such a charge include that rearrangement. With the passivant: In HSE06's charge +2 the stack's own anions have bonded to each other (O63–O259), which takes two holes. A level that makes such a bond may be the stack's own, and the search reaches it beside only some defects.", "HSE06": 6.63, "HISS": 6.7, "r²SCAN": 8.04}, {"member": "2 H", "note": "At mid-gap HSE06 has the charge +2 when bare, and +4 with the passivant. In HSE06's charge +4 the passivant has left the vacancy's neighbours, and bonds only to O137 and O63. That charge's energies and levels are those of the open vacancy with the passivant beside it. In HSE06's charge +3 the passivant has left the vacancy's neighbours, and bonds only to O117 and O229. That charge's energies and levels are those of the open vacancy with the passivant beside it. Bare: In HSE06 these atoms have left their sites in the clean stack, by up to 2.1 Å: in charge +2, Zn51 and Hf161. The energies and levels of such a charge include that rearrangement. With the passivant: In HSE06 these atoms have left their sites in the clean stack, by up to 2.0 Å: in charge +4, Zn51 and Hf161. The energies and levels of such a charge include that rearrangement.", "HSE06": 7.66, "HISS": 7.88, "r²SCAN": 7.16}, {"member": "F", "note": "At mid-gap HSE06 has the charge +2 when bare, and +1 with the passivant. Bare: In HSE06 these atoms have left their sites in the clean stack, by up to 2.1 Å: in charge +2, Zn51 and Hf161. The energies and levels of such a charge include that rearrangement. With the passivant: In HSE06's charge +1 the stack has rebonded well beyond the defect, and an atom over 5 Å away has moved by over 1 Å. Its energy and levels include that rearrangement."}, {"member": "H", "note": "At mid-gap HSE06 has the charge +2 when bare, and +3 with the passivant. In HSE06's charge +3 the passivant has left the vacancy's neighbours, and bonds only to O137. That charge's energies and levels are those of the open vacancy with the passivant beside it. Bare: In HSE06 these atoms have left their sites in the clean stack, by up to 2.1 Å: in charge +2, Zn51 and Hf161. The energies and levels of such a charge include that rearrangement. With the passivant: In HSE06 these atoms have left their sites in the clean stack, by up to 2.1 Å: in charge +3, Zn51 and Hf161. The energies and levels of such a charge include that rearrangement.", "HSE06": 3.95, "HISS": 4.05, "r²SCAN": 3.72}, {"member": "N", "note": "At mid-gap HSE06 has the charge +2 when bare, and +5 with the passivant. In HSE06's charge +5, +4, +3 and +2 the passivated vacancy has moved or spread, by the test that the bare one has. Such a charge's energies and levels include that rearrangement. Bare: In HSE06 these atoms have left their sites in the clean stack, by up to 2.1 Å: in charge +2, Zn51 and Hf161. The energies and levels of such a charge include that rearrangement. With the passivant: In HSE06 these atoms have left their sites in the clean stack, by up to 2.4 Å: in charge +5 and +4, N261, Zn41 and O221; in charge +3, N261 and O221; in charge +2, O229; in charge +1, N261. The energies and levels of such a charge include that rearrangement. With the passivant: In HSE06's charge +5, +4, +3, +2 and +1 the stack has rebonded well beyond the defect, and an atom over 5 Å away has moved by over 1 Å. Its energy and levels include that rearrangement. "}]}, {"quantity": "the energy that passivation takes up, in eV, with atoms exchanged with their elements and the Fermi level at mid-gap in amorphous InGa₃Zn₂O₈", "methods_and_checks": ["Plane-wave PAW DFT, with waves that fade out about a cutoff of 510 eV and end at 561, the one k-point (¼, ¼, ¼) and 0.01 eV of Gaussian smearing. The meta-GGA r²SCAN and the screened hybrid HSE06 each relaxed all the atoms, at a fixed lattice. The learned potential PET-MAD proposed the forms. Each defect is in its lowest held charge, and a group such as OH is whole unless a note says otherwise. A layer's band edges are calculated apart, in the same functional on a k-mesh, and lined up by the potential at its inner atoms. They are the bulk material's, and lack a thin layer's confinement, though a monolayer's are those of the lone sheet. A crystal's have r²SCAN's shift from spin–orbit coupling, which nothing else has, and a glass's lie in the tails of its bands. Against 10 measured activation energies of H₂'s reaction with dangling bonds and of the H's loss, with zero-point terms, HSE06 was 0.35 eV off on average (16% of their size). That missed our marks, but beat predicting no change between like cases. The others' mean misses were: HISS 0.36 eV (17%), r²SCAN 0.39 eV (18%). At the Si and Ge of a channel, its barriers counted from H₂ in the gas were on average 0.33 eV too low (21%), and its energies to free an H atom 0.48 eV too high (18%). Some of the measured barriers count from H₂ dissolved in the oxide, which could move that first error by 0.1 eV (6%) either way. Those are all in Si, SiGe, SiC or SiO₂, and no other material's, passivant's or step's energy was checked. r²SCAN's anharmonic X–H stretches were on average 2.6% from 12 measured ones, some of them on free surfaces. That failed our check, as it did no better between like cases than predicting no change. Against 10 measured levels of dangling bonds at Si and SiC under SiO₂, HSE06 was 0.58 eV off on average (28% of the gap). That failed our check, as it did no better between like cases than predicting no change. On Si its +1/0 levels were on average 0.31 eV too low (28%), and its 0/−1 levels 0.13 eV too high (12%). On SiC those of a C adatom over a second-layer C, which may not be the measured centre, were 2.01 eV too high (62%). Against 46 measured levels of main-group defects in bulk crystals, placed in the middle of such stacks' channels, HSE06 gave a value for 43, and was 0.13 eV off on average (7% of the gap). That missed our marks, but beat predicting no change between like cases. Against 24 measured levels of transition metals placed likewise, HSE06 was 0.18 eV off on average (13% of the gap). That passed our check. Against 9 measured levels in insulators, which are less surely assigned, HSE06 gave a value for 7, and was 0.54 eV off on average (8% of the insulator's calculated gap), mostly too low. That missed our marks, but beat predicting no change between like cases. Against 36 measured valence offsets at insulators, HSE06 was 0.73 eV off on average (36% of their size), mostly too low. That missed our marks, but beat predicting no change between like cases. HSE06's isotropic hyperfine couplings were a median of 22% from 9 measured ones. That missed our marks, but beat predicting no change between like cases."], "members": [{"member": "2 F", "note": "At mid-gap HSE06 has the charge +2 when bare, and 0 with the passivant. Bare: In HSE06 these atoms have left their sites in the clean stack, by up to 2.1 Å: in charge +2, Zn51 and Hf161. The energies and levels of such a charge include that rearrangement. With the passivant: In HSE06's charge +2 the stack's own anions have bonded to each other (O63–O259), which takes two holes. A level that makes such a bond may be the stack's own, and the search reaches it beside only some defects.", "HSE06": -5.08, "HISS": -5.4, "r²SCAN": -6.33}, {"member": "2 H", "note": "At mid-gap HSE06 has the charge +2 when bare, and +4 with the passivant. In HSE06's charge +4 the passivant has left the vacancy's neighbours, and bonds only to O137 and O63. That charge's energies and levels are those of the open vacancy with the passivant beside it. In HSE06's charge +3 the passivant has left the vacancy's neighbours, and bonds only to O117 and O229. That charge's energies and levels are those of the open vacancy with the passivant beside it. Bare: In HSE06 these atoms have left their sites in the clean stack, by up to 2.1 Å: in charge +2, Zn51 and Hf161. The energies and levels of such a charge include that rearrangement. With the passivant: In HSE06 these atoms have left their sites in the clean stack, by up to 2.0 Å: in charge +4, Zn51 and Hf161. The energies and levels of such a charge include that rearrangement.", "HSE06": -3.13, "HISS": -3.35, "r²SCAN": -2.49}, {"member": "F", "note": "At mid-gap HSE06 has the charge +2 when bare, and +1 with the passivant. Bare: In HSE06 these atoms have left their sites in the clean stack, by up to 2.1 Å: in charge +2, Zn51 and Hf161. The energies and levels of such a charge include that rearrangement. With the passivant: In HSE06's charge +1 the stack has rebonded well beyond the defect, and an atom over 5 Å away has moved by over 1 Å. Its energy and levels include that rearrangement."}, {"member": "H", "note": "At mid-gap HSE06 has the charge +2 when bare, and +3 with the passivant. In HSE06's charge +3 the passivant has left the vacancy's neighbours, and bonds only to O137. That charge's energies and levels are those of the open vacancy with the passivant beside it. Bare: In HSE06 these atoms have left their sites in the clean stack, by up to 2.1 Å: in charge +2, Zn51 and Hf161. The energies and levels of such a charge include that rearrangement. With the passivant: In HSE06 these atoms have left their sites in the clean stack, by up to 2.1 Å: in charge +3, Zn51 and Hf161. The energies and levels of such a charge include that rearrangement."}, {"member": "N", "note": "At mid-gap HSE06 has the charge +2 when bare, and +5 with the passivant. In HSE06's charge +5, +4, +3 and +2 the passivated vacancy has moved or spread, by the test that the bare one has. Such a charge's energies and levels include that rearrangement. Bare: In HSE06 these atoms have left their sites in the clean stack, by up to 2.1 Å: in charge +2, Zn51 and Hf161. The energies and levels of such a charge include that rearrangement. With the passivant: In HSE06 these atoms have left their sites in the clean stack, by up to 2.4 Å: in charge +5 and +4, N261, Zn41 and O221; in charge +3, N261 and O221; in charge +2, O229; in charge +1, N261. The energies and levels of such a charge include that rearrangement. With the passivant: In HSE06's charge +5, +4, +3, +2 and +1 the stack has rebonded well beyond the defect, and an atom over 5 Å away has moved by over 1 Å. Its energy and levels include that rearrangement. "}]}, {"quantity": "the level +2/+1 with the passivant, in eV over the valence edge of amorphous InGa₃Zn₂O₈", "methods_and_checks": ["Plane-wave PAW DFT, with waves that fade out about a cutoff of 510 eV and end at 561, the one k-point (¼, ¼, ¼) and 0.01 eV of Gaussian smearing. The meta-GGA r²SCAN and the screened hybrid HSE06 each relaxed all the atoms, at a fixed lattice. The learned potential PET-MAD proposed the forms. Each defect is in its lowest held charge, and a group such as OH is whole unless a note says otherwise. A layer's band edges are calculated apart, in the same functional on a k-mesh, and lined up by the potential at its inner atoms. They are the bulk material's, and lack a thin layer's confinement, though a monolayer's are those of the lone sheet. A crystal's have r²SCAN's shift from spin–orbit coupling, which nothing else has, and a glass's lie in the tails of its bands. Against 10 measured activation energies of H₂'s reaction with dangling bonds and of the H's loss, with zero-point terms, HSE06 was 0.35 eV off on average (16% of their size). That missed our marks, but beat predicting no change between like cases. The others' mean misses were: HISS 0.36 eV (17%), r²SCAN 0.39 eV (18%). At the Si and Ge of a channel, its barriers counted from H₂ in the gas were on average 0.33 eV too low (21%), and its energies to free an H atom 0.48 eV too high (18%). Some of the measured barriers count from H₂ dissolved in the oxide, which could move that first error by 0.1 eV (6%) either way. Those are all in Si, SiGe, SiC or SiO₂, and no other material's, passivant's or step's energy was checked. r²SCAN's anharmonic X–H stretches were on average 2.6% from 12 measured ones, some of them on free surfaces. That failed our check, as it did no better between like cases than predicting no change. Against 10 measured levels of dangling bonds at Si and SiC under SiO₂, HSE06 was 0.58 eV off on average (28% of the gap). That failed our check, as it did no better between like cases than predicting no change. On Si its +1/0 levels were on average 0.31 eV too low (28%), and its 0/−1 levels 0.13 eV too high (12%). On SiC those of a C adatom over a second-layer C, which may not be the measured centre, were 2.01 eV too high (62%). Against 46 measured levels of main-group defects in bulk crystals, placed in the middle of such stacks' channels, HSE06 gave a value for 43, and was 0.13 eV off on average (7% of the gap). That missed our marks, but beat predicting no change between like cases. Against 24 measured levels of transition metals placed likewise, HSE06 was 0.18 eV off on average (13% of the gap). That passed our check. Against 9 measured levels in insulators, which are less surely assigned, HSE06 gave a value for 7, and was 0.54 eV off on average (8% of the insulator's calculated gap), mostly too low. That missed our marks, but beat predicting no change between like cases. Against 36 measured valence offsets at insulators, HSE06 was 0.73 eV off on average (36% of their size), mostly too low. That missed our marks, but beat predicting no change between like cases. HSE06's isotropic hyperfine couplings were a median of 22% from 9 measured ones. That missed our marks, but beat predicting no change between like cases."], "members": [{"member": "2 F", "note": "In HSE06 these two charges are never the lowest together. Bare: In HSE06 these atoms have left their sites in the clean stack, by up to 2.1 Å: in charge +2, Zn51 and Hf161. The energies and levels of such a charge include that rearrangement. With the passivant: In HSE06's charge +2 the stack's own anions have bonded to each other (O63–O259), which takes two holes. A level that makes such a bond may be the stack's own, and the search reaches it beside only some defects.", "HSE06": 1.82, "TASK": 0.53, "r²SCAN": 0.61}, {"member": "N", "note": "In HSE06 these two charges are never the lowest together. In HSE06's charge +5, +4, +3 and +2 the passivated vacancy has moved or spread, by the test that the bare one has. Such a charge's energies and levels include that rearrangement. Bare: In HSE06 these atoms have left their sites in the clean stack, by up to 2.1 Å: in charge +2, Zn51 and Hf161. The energies and levels of such a charge include that rearrangement. With the passivant: In HSE06 these atoms have left their sites in the clean stack, by up to 2.4 Å: in charge +5 and +4, N261, Zn41 and O221; in charge +3, N261 and O221; in charge +2, O229; in charge +1, N261. The energies and levels of such a charge include that rearrangement. With the passivant: In HSE06's charge +5, +4, +3, +2 and +1 the stack has rebonded well beyond the defect, and an atom over 5 Å away has moved by over 1 Å. Its energy and levels include that rearrangement. ", "HSE06": 2.36, "HISS": 2.98, "TASK": 1.22, "r²SCAN": 1.42}]}, {"quantity": "the level +2/0 with the passivant, in eV over the valence edge of amorphous InGa₃Zn₂O₈", "methods_and_checks": ["Plane-wave PAW DFT, with waves that fade out about a cutoff of 510 eV and end at 561, the one k-point (¼, ¼, ¼) and 0.01 eV of Gaussian smearing. The meta-GGA r²SCAN and the screened hybrid HSE06 each relaxed all the atoms, at a fixed lattice. The learned potential PET-MAD proposed the forms. Each defect is in its lowest held charge, and a group such as OH is whole unless a note says otherwise. A layer's band edges are calculated apart, in the same functional on a k-mesh, and lined up by the potential at its inner atoms. They are the bulk material's, and lack a thin layer's confinement, though a monolayer's are those of the lone sheet. A crystal's have r²SCAN's shift from spin–orbit coupling, which nothing else has, and a glass's lie in the tails of its bands. Against 10 measured activation energies of H₂'s reaction with dangling bonds and of the H's loss, with zero-point terms, HSE06 was 0.35 eV off on average (16% of their size). That missed our marks, but beat predicting no change between like cases. The others' mean misses were: HISS 0.36 eV (17%), r²SCAN 0.39 eV (18%). At the Si and Ge of a channel, its barriers counted from H₂ in the gas were on average 0.33 eV too low (21%), and its energies to free an H atom 0.48 eV too high (18%). Some of the measured barriers count from H₂ dissolved in the oxide, which could move that first error by 0.1 eV (6%) either way. Those are all in Si, SiGe, SiC or SiO₂, and no other material's, passivant's or step's energy was checked. r²SCAN's anharmonic X–H stretches were on average 2.6% from 12 measured ones, some of them on free surfaces. That failed our check, as it did no better between like cases than predicting no change. Against 10 measured levels of dangling bonds at Si and SiC under SiO₂, HSE06 was 0.58 eV off on average (28% of the gap). That failed our check, as it did no better between like cases than predicting no change. On Si its +1/0 levels were on average 0.31 eV too low (28%), and its 0/−1 levels 0.13 eV too high (12%). On SiC those of a C adatom over a second-layer C, which may not be the measured centre, were 2.01 eV too high (62%). Against 46 measured levels of main-group defects in bulk crystals, placed in the middle of such stacks' channels, HSE06 gave a value for 43, and was 0.13 eV off on average (7% of the gap). That missed our marks, but beat predicting no change between like cases. Against 24 measured levels of transition metals placed likewise, HSE06 was 0.18 eV off on average (13% of the gap). That passed our check. Against 9 measured levels in insulators, which are less surely assigned, HSE06 gave a value for 7, and was 0.54 eV off on average (8% of the insulator's calculated gap), mostly too low. That missed our marks, but beat predicting no change between like cases. Against 36 measured valence offsets at insulators, HSE06 was 0.73 eV off on average (36% of their size), mostly too low. That missed our marks, but beat predicting no change between like cases. HSE06's isotropic hyperfine couplings were a median of 22% from 9 measured ones. That missed our marks, but beat predicting no change between like cases."], "members": [{"member": "2 F", "note": "Bare: In HSE06 these atoms have left their sites in the clean stack, by up to 2.1 Å: in charge +2, Zn51 and Hf161. The energies and levels of such a charge include that rearrangement. With the passivant: In HSE06's charge +2 the stack's own anions have bonded to each other (O63–O259), which takes two holes. A level that makes such a bond may be the stack's own, and the search reaches it beside only some defects.", "HSE06": 1.04, "HISS": 1.45, "TASK": -0.1, "r²SCAN": 0.12}, {"member": "2 H", "note": "In HSE06's charge +4 the passivant has left the vacancy's neighbours, and bonds only to O137 and O63. That charge's energies and levels are those of the open vacancy with the passivant beside it. In HSE06's charge +3 the passivant has left the vacancy's neighbours, and bonds only to O117 and O229. That charge's energies and levels are those of the open vacancy with the passivant beside it. Bare: In HSE06 these atoms have left their sites in the clean stack, by up to 2.1 Å: in charge +2, Zn51 and Hf161. The energies and levels of such a charge include that rearrangement. With the passivant: In HSE06 these atoms have left their sites in the clean stack, by up to 2.0 Å: in charge +4, Zn51 and Hf161. The energies and levels of such a charge include that rearrangement.", "HSE06": 3.6, "HISS": 4.15, "TASK": 2.81, "r²SCAN": 2.66}], "agreement": {"margin": 0.05, "HISS against HSE06": {"on_each_member's_sign": {"agree": 2, "disagree": 0}, "on_each_pair's_order": {"agree": 1, "disagree": 0}, "mean_difference": 0.48, "mean_absolute_difference_as_percent_of_the_mean_size": 20.7, "mean_absolute_difference_in_changes_between_members_as_percent_of_their_mean_size": 5.5}, "TASK against HSE06": {"on_each_member's_sign": {"agree": 1, "disagree": 1}, "on_each_pair's_order": {"agree": 1, "disagree": 0}, "mean_difference": -0.965, "mean_absolute_difference_as_percent_of_the_mean_size": 41.6, "mean_absolute_difference_in_changes_between_members_as_percent_of_their_mean_size": 13.7}, "r²SCAN against HSE06": {"on_each_member's_sign": {"agree": 2, "disagree": 0}, "on_each_pair's_order": {"agree": 1, "disagree": 0}, "mean_difference": -0.93, "mean_absolute_difference_as_percent_of_the_mean_size": 40.1, "mean_absolute_difference_in_changes_between_members_as_percent_of_their_mean_size": 0.8}}}, {"quantity": "the level +1/0 with the passivant, in eV over the valence edge of amorphous InGa₃Zn₂O₈", "methods_and_checks": ["Plane-wave PAW DFT, with waves that fade out about a cutoff of 510 eV and end at 561, the one k-point (¼, ¼, ¼) and 0.01 eV of Gaussian smearing. The meta-GGA r²SCAN and the screened hybrid HSE06 each relaxed all the atoms, at a fixed lattice. The learned potential PET-MAD proposed the forms. Each defect is in its lowest held charge, and a group such as OH is whole unless a note says otherwise. A layer's band edges are calculated apart, in the same functional on a k-mesh, and lined up by the potential at its inner atoms. They are the bulk material's, and lack a thin layer's confinement, though a monolayer's are those of the lone sheet. A crystal's have r²SCAN's shift from spin–orbit coupling, which nothing else has, and a glass's lie in the tails of its bands. Against 10 measured activation energies of H₂'s reaction with dangling bonds and of the H's loss, with zero-point terms, HSE06 was 0.35 eV off on average (16% of their size). That missed our marks, but beat predicting no change between like cases. The others' mean misses were: HISS 0.36 eV (17%), r²SCAN 0.39 eV (18%). At the Si and Ge of a channel, its barriers counted from H₂ in the gas were on average 0.33 eV too low (21%), and its energies to free an H atom 0.48 eV too high (18%). Some of the measured barriers count from H₂ dissolved in the oxide, which could move that first error by 0.1 eV (6%) either way. Those are all in Si, SiGe, SiC or SiO₂, and no other material's, passivant's or step's energy was checked. r²SCAN's anharmonic X–H stretches were on average 2.6% from 12 measured ones, some of them on free surfaces. That failed our check, as it did no better between like cases than predicting no change. Against 10 measured levels of dangling bonds at Si and SiC under SiO₂, HSE06 was 0.58 eV off on average (28% of the gap). That failed our check, as it did no better between like cases than predicting no change. On Si its +1/0 levels were on average 0.31 eV too low (28%), and its 0/−1 levels 0.13 eV too high (12%). On SiC those of a C adatom over a second-layer C, which may not be the measured centre, were 2.01 eV too high (62%). Against 46 measured levels of main-group defects in bulk crystals, placed in the middle of such stacks' channels, HSE06 gave a value for 43, and was 0.13 eV off on average (7% of the gap). That missed our marks, but beat predicting no change between like cases. Against 24 measured levels of transition metals placed likewise, HSE06 was 0.18 eV off on average (13% of the gap). That passed our check. Against 9 measured levels in insulators, which are less surely assigned, HSE06 gave a value for 7, and was 0.54 eV off on average (8% of the insulator's calculated gap), mostly too low. That missed our marks, but beat predicting no change between like cases. Against 36 measured valence offsets at insulators, HSE06 was 0.73 eV off on average (36% of their size), mostly too low. That missed our marks, but beat predicting no change between like cases. HSE06's isotropic hyperfine couplings were a median of 22% from 9 measured ones. That missed our marks, but beat predicting no change between like cases."], "members": [{"member": "2 F", "note": "In HSE06 these two charges are never the lowest together. Bare: In HSE06 these atoms have left their sites in the clean stack, by up to 2.1 Å: in charge +2, Zn51 and Hf161. The energies and levels of such a charge include that rearrangement. With the passivant: In HSE06's charge +2 the stack's own anions have bonded to each other (O63–O259), which takes two holes. A level that makes such a bond may be the stack's own, and the search reaches it beside only some defects.", "HSE06": 0.25, "HISS": 0.48, "TASK": -0.73, "r²SCAN": -0.36}, {"member": "N", "note": "In HSE06 these two charges are never the lowest together. In HSE06's charge +5, +4, +3 and +2 the passivated vacancy has moved or spread, by the test that the bare one has. Such a charge's energies and levels include that rearrangement. Bare: In HSE06 these atoms have left their sites in the clean stack, by up to 2.1 Å: in charge +2, Zn51 and Hf161. The energies and levels of such a charge include that rearrangement. With the passivant: In HSE06 these atoms have left their sites in the clean stack, by up to 2.4 Å: in charge +5 and +4, N261, Zn41 and O221; in charge +3, N261 and O221; in charge +2, O229; in charge +1, N261. The energies and levels of such a charge include that rearrangement. With the passivant: In HSE06's charge +5, +4, +3, +2 and +1 the stack has rebonded well beyond the defect, and an atom over 5 Å away has moved by over 1 Å. Its energy and levels include that rearrangement. "}]}, {"quantity": "the level +4/+3 with the passivant, in eV over the valence edge of amorphous InGa₃Zn₂O₈", "methods_and_checks": ["Plane-wave PAW DFT, with waves that fade out about a cutoff of 510 eV and end at 561, the one k-point (¼, ¼, ¼) and 0.01 eV of Gaussian smearing. The meta-GGA r²SCAN and the screened hybrid HSE06 each relaxed all the atoms, at a fixed lattice. The learned potential PET-MAD proposed the forms. Each defect is in its lowest held charge, and a group such as OH is whole unless a note says otherwise. A layer's band edges are calculated apart, in the same functional on a k-mesh, and lined up by the potential at its inner atoms. They are the bulk material's, and lack a thin layer's confinement, though a monolayer's are those of the lone sheet. A crystal's have r²SCAN's shift from spin–orbit coupling, which nothing else has, and a glass's lie in the tails of its bands. Against 10 measured activation energies of H₂'s reaction with dangling bonds and of the H's loss, with zero-point terms, HSE06 was 0.35 eV off on average (16% of their size). That missed our marks, but beat predicting no change between like cases. The others' mean misses were: HISS 0.36 eV (17%), r²SCAN 0.39 eV (18%). At the Si and Ge of a channel, its barriers counted from H₂ in the gas were on average 0.33 eV too low (21%), and its energies to free an H atom 0.48 eV too high (18%). Some of the measured barriers count from H₂ dissolved in the oxide, which could move that first error by 0.1 eV (6%) either way. Those are all in Si, SiGe, SiC or SiO₂, and no other material's, passivant's or step's energy was checked. r²SCAN's anharmonic X–H stretches were on average 2.6% from 12 measured ones, some of them on free surfaces. That failed our check, as it did no better between like cases than predicting no change. Against 10 measured levels of dangling bonds at Si and SiC under SiO₂, HSE06 was 0.58 eV off on average (28% of the gap). That failed our check, as it did no better between like cases than predicting no change. On Si its +1/0 levels were on average 0.31 eV too low (28%), and its 0/−1 levels 0.13 eV too high (12%). On SiC those of a C adatom over a second-layer C, which may not be the measured centre, were 2.01 eV too high (62%). Against 46 measured levels of main-group defects in bulk crystals, placed in the middle of such stacks' channels, HSE06 gave a value for 43, and was 0.13 eV off on average (7% of the gap). That missed our marks, but beat predicting no change between like cases. Against 24 measured levels of transition metals placed likewise, HSE06 was 0.18 eV off on average (13% of the gap). That passed our check. Against 9 measured levels in insulators, which are less surely assigned, HSE06 gave a value for 7, and was 0.54 eV off on average (8% of the insulator's calculated gap), mostly too low. That missed our marks, but beat predicting no change between like cases. Against 36 measured valence offsets at insulators, HSE06 was 0.73 eV off on average (36% of their size), mostly too low. That missed our marks, but beat predicting no change between like cases. HSE06's isotropic hyperfine couplings were a median of 22% from 9 measured ones. That missed our marks, but beat predicting no change between like cases."], "members": [{"member": "2 H", "note": "In HSE06 these two charges are never the lowest together. In HSE06's charge +4 the passivant has left the vacancy's neighbours, and bonds only to O137 and O63. That charge's energies and levels are those of the open vacancy with the passivant beside it. In HSE06's charge +3 the passivant has left the vacancy's neighbours, and bonds only to O117 and O229. That charge's energies and levels are those of the open vacancy with the passivant beside it. Bare: In HSE06 these atoms have left their sites in the clean stack, by up to 2.1 Å: in charge +2, Zn51 and Hf161. The energies and levels of such a charge include that rearrangement. With the passivant: In HSE06 these atoms have left their sites in the clean stack, by up to 2.0 Å: in charge +4, Zn51 and Hf161. The energies and levels of such a charge include that rearrangement.", "HSE06": 5.36, "HISS": 6.25, "TASK": 4.11, "r²SCAN": 4.26}, {"member": "N", "note": "In HSE06 these two charges are never the lowest together. In HSE06's charge +5, +4, +3 and +2 the passivated vacancy has moved or spread, by the test that the bare one has. Such a charge's energies and levels include that rearrangement. Bare: In HSE06 these atoms have left their sites in the clean stack, by up to 2.1 Å: in charge +2, Zn51 and Hf161. The energies and levels of such a charge include that rearrangement. With the passivant: In HSE06 these atoms have left their sites in the clean stack, by up to 2.4 Å: in charge +5 and +4, N261, Zn41 and O221; in charge +3, N261 and O221; in charge +2, O229; in charge +1, N261. The energies and levels of such a charge include that rearrangement. With the passivant: In HSE06's charge +5, +4, +3, +2 and +1 the stack has rebonded well beyond the defect, and an atom over 5 Å away has moved by over 1 Å. Its energy and levels include that rearrangement. ", "HSE06": 2.48, "HISS": 3.15, "TASK": 1.44, "r²SCAN": 1.56}], "agreement": {"margin": 0.05, "HISS against HSE06": {"on_each_member's_sign": {"agree": 2, "disagree": 0}, "on_each_pair's_order": {"agree": 1, "disagree": 0}, "mean_difference": 0.78, "mean_absolute_difference_as_percent_of_the_mean_size": 19.9, "mean_absolute_difference_in_changes_between_members_as_percent_of_their_mean_size": 7.6}, "TASK against HSE06": {"on_each_member's_sign": {"agree": 2, "disagree": 0}, "on_each_pair's_order": {"agree": 1, "disagree": 0}, "mean_difference": -1.15, "mean_absolute_difference_as_percent_of_the_mean_size": 29.2, "mean_absolute_difference_in_changes_between_members_as_percent_of_their_mean_size": 7.3}, "r²SCAN against HSE06": {"on_each_member's_sign": {"agree": 2, "disagree": 0}, "on_each_pair's_order": {"agree": 1, "disagree": 0}, "mean_difference": -1.01, "mean_absolute_difference_as_percent_of_the_mean_size": 25.8, "mean_absolute_difference_in_changes_between_members_as_percent_of_their_mean_size": 6.3}}}, {"quantity": "the level +3/+2 with the passivant, in eV over the valence edge of amorphous InGa₃Zn₂O₈", "methods_and_checks": ["Plane-wave PAW DFT, with waves that fade out about a cutoff of 510 eV and end at 561, the one k-point (¼, ¼, ¼) and 0.01 eV of Gaussian smearing. The meta-GGA r²SCAN and the screened hybrid HSE06 each relaxed all the atoms, at a fixed lattice. The learned potential PET-MAD proposed the forms. Each defect is in its lowest held charge, and a group such as OH is whole unless a note says otherwise. A layer's band edges are calculated apart, in the same functional on a k-mesh, and lined up by the potential at its inner atoms. They are the bulk material's, and lack a thin layer's confinement, though a monolayer's are those of the lone sheet. A crystal's have r²SCAN's shift from spin–orbit coupling, which nothing else has, and a glass's lie in the tails of its bands. Against 10 measured activation energies of H₂'s reaction with dangling bonds and of the H's loss, with zero-point terms, HSE06 was 0.35 eV off on average (16% of their size). That missed our marks, but beat predicting no change between like cases. The others' mean misses were: HISS 0.36 eV (17%), r²SCAN 0.39 eV (18%). At the Si and Ge of a channel, its barriers counted from H₂ in the gas were on average 0.33 eV too low (21%), and its energies to free an H atom 0.48 eV too high (18%). Some of the measured barriers count from H₂ dissolved in the oxide, which could move that first error by 0.1 eV (6%) either way. Those are all in Si, SiGe, SiC or SiO₂, and no other material's, passivant's or step's energy was checked. r²SCAN's anharmonic X–H stretches were on average 2.6% from 12 measured ones, some of them on free surfaces. That failed our check, as it did no better between like cases than predicting no change. Against 10 measured levels of dangling bonds at Si and SiC under SiO₂, HSE06 was 0.58 eV off on average (28% of the gap). That failed our check, as it did no better between like cases than predicting no change. On Si its +1/0 levels were on average 0.31 eV too low (28%), and its 0/−1 levels 0.13 eV too high (12%). On SiC those of a C adatom over a second-layer C, which may not be the measured centre, were 2.01 eV too high (62%). Against 46 measured levels of main-group defects in bulk crystals, placed in the middle of such stacks' channels, HSE06 gave a value for 43, and was 0.13 eV off on average (7% of the gap). That missed our marks, but beat predicting no change between like cases. Against 24 measured levels of transition metals placed likewise, HSE06 was 0.18 eV off on average (13% of the gap). That passed our check. Against 9 measured levels in insulators, which are less surely assigned, HSE06 gave a value for 7, and was 0.54 eV off on average (8% of the insulator's calculated gap), mostly too low. That missed our marks, but beat predicting no change between like cases. Against 36 measured valence offsets at insulators, HSE06 was 0.73 eV off on average (36% of their size), mostly too low. That missed our marks, but beat predicting no change between like cases. HSE06's isotropic hyperfine couplings were a median of 22% from 9 measured ones. That missed our marks, but beat predicting no change between like cases."], "members": [{"member": "2 H", "note": "In HSE06 these two charges are never the lowest together. In HSE06's charge +4 the passivant has left the vacancy's neighbours, and bonds only to O137 and O63. That charge's energies and levels are those of the open vacancy with the passivant beside it. In HSE06's charge +3 the passivant has left the vacancy's neighbours, and bonds only to O117 and O229. That charge's energies and levels are those of the open vacancy with the passivant beside it. Bare: In HSE06 these atoms have left their sites in the clean stack, by up to 2.1 Å: in charge +2, Zn51 and Hf161. The energies and levels of such a charge include that rearrangement. With the passivant: In HSE06 these atoms have left their sites in the clean stack, by up to 2.0 Å: in charge +4, Zn51 and Hf161. The energies and levels of such a charge include that rearrangement.", "HSE06": 0.85, "HISS": 1.36, "TASK": -0.38, "r²SCAN": -0.08}, {"member": "N", "note": "In HSE06 these two charges are never the lowest together. In HSE06's charge +5, +4, +3 and +2 the passivated vacancy has moved or spread, by the test that the bare one has. Such a charge's energies and levels include that rearrangement. Bare: In HSE06 these atoms have left their sites in the clean stack, by up to 2.1 Å: in charge +2, Zn51 and Hf161. The energies and levels of such a charge include that rearrangement. With the passivant: In HSE06 these atoms have left their sites in the clean stack, by up to 2.4 Å: in charge +5 and +4, N261, Zn41 and O221; in charge +3, N261 and O221; in charge +2, O229; in charge +1, N261. The energies and levels of such a charge include that rearrangement. With the passivant: In HSE06's charge +5, +4, +3, +2 and +1 the stack has rebonded well beyond the defect, and an atom over 5 Å away has moved by over 1 Å. Its energy and levels include that rearrangement. ", "HSE06": 2.57, "HISS": 3.11, "TASK": 1.78, "r²SCAN": 1.54}], "agreement": {"margin": 0.05, "HISS against HSE06": {"on_each_member's_sign": {"agree": 2, "disagree": 0}, "on_each_pair's_order": {"agree": 1, "disagree": 0}, "mean_difference": 0.525, "mean_absolute_difference_as_percent_of_the_mean_size": 30.7, "mean_absolute_difference_in_changes_between_members_as_percent_of_their_mean_size": 1.7}, "TASK against HSE06": {"on_each_member's_sign": {"agree": 1, "disagree": 1}, "on_each_pair's_order": {"agree": 1, "disagree": 0}, "mean_difference": -1.01, "mean_absolute_difference_as_percent_of_the_mean_size": 59.1, "mean_absolute_difference_in_changes_between_members_as_percent_of_their_mean_size": 25.6}, "r²SCAN against HSE06": {"on_each_member's_sign": {"agree": 1, "disagree": 1}, "on_each_pair's_order": {"agree": 1, "disagree": 0}, "mean_difference": -0.98, "mean_absolute_difference_as_percent_of_the_mean_size": 57.3, "mean_absolute_difference_in_changes_between_members_as_percent_of_their_mean_size": 5.8}}}]}